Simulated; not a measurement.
{"formula": "MnPt2Cu", "space_group": "I4/mmm", "property": "plasma frequency and Fermi velocity", "method": {"name": "r²SCAN", "program": "The DFT code and BoltzTraP2 26.3.1", "known_error": "In our tests on 28 metals, its plasma frequencies missed the measured ones by 13% in the median and were mostly too high, most of all in the magnets Fe and FeSn, at 1.7 and 2.6 times the measured."}, "notes": ["BoltzTraP2 interpolated the bands from 1440 irreducible k-points. The sums over the Fermi surface are at 300 K, without spin–orbit coupling, averaged over magnetic domains. The plasma frequency is Drude's, unscreened. All electrons are taken to have one mean free path λ, which isn't calculated. Correlations that make electrons heavier are left out.", "These are the figures of the magnetic order that is given, and can change much with that order.", "The remaining notes are on the crystal's structure and ground state.", "A non-collinear magnetic order, of which none was calculated, may be lower.", "r²SCAN can give a metal moments that are too large, or that the real one lacks, and can choose the wrong order."], "structure": {"cell": {"a": 3.929, "c": 7.295}, "sites": [["Mn", "2a", 0, 0, 0], ["Pt", "4d", 0, 0.5, 0.25], ["Cu", "2b", 0, 0, 0.5]], "relaxed_in": "r²SCAN", "starting_structure": "a calculated one from the Alexandria database"}, "values": {"plasma_frequency_eV": 5.39, "rms_fermi_velocity_1e5_m_per_s": 6.52, "resistivity_times_mean_free_path_1e-16_ohm_m2": 11.5, "lowest_plasma_frequency_eV": 5.05, "highest_plasma_frequency_eV": 5.55, "resistivity_times_mean_free_path_along_best_axis_1e-16_ohm_m2": 10.7, "resistivity_times_mean_free_path_along_worst_axis_1e-16_ohm_m2": 13.8}, "ground_state": {"method": "r²SCAN", "program": "dft", "energy_above_hull_meV_per_atom": 0, "magnetic_order": "antiferromagnetic"}, "notes_on_the_results": {"notes": ["The plasma frequency is 5.55 eV in the ab plane and 5.05 along c, with a root mean square of 5.39. On their own k-mesh, these sums have 0.37 states per eV and atom at the Fermi level.", "The resistivity times λ is 10.7 × 10⁻¹⁶ Ω m² in the ab plane and 13.8 along c, with a harmonic mean of 11.5."]}, "run_times": {"this_property": ["r²SCAN single point with band energies, 7 runs (8 atoms, 800 k-points, spin-polarised): from 29 s (bands at 202 k-points) to 43 s (bands at 480 k-points) on 16 vCPUs (AMD EPYC), summing to 4.1 min.", "BoltzTraP2, band interpolation and Boltzmann transport, 3 runs (8 atoms, 10 bands): from 11 s (202 irreducible k-points) to 19 s (1,440 irreducible k-points) on 4 vCPUs (Intel Xeon), summing to 42 s.", "Together these used 68 vCPU-minutes."]}}